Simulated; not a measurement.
{"formula": "CaC2S2O6F6", "space_group": "R-3", "property": "effective masses", "method": {"name": "r²SCAN+rVV10 without spin–orbit coupling or phonons, as the bare bands' conductivity masses, averaged over each edge's carriers at 300 K", "program": "The DFT code and BoltzTraP2 26.3.1", "known_error": "We have no test on bands as narrow as its holes', whose masses depend strongly on the functional, and whose real carriers often hop as small polarons, while in our tests the electrons' masses of 12 semiconductors were 8% off HSE06's."}, "notes": ["A carrier's mass is the harmonic mean over directions.", "The distance to the next band is the least at one k-point, among the states within 0.1 eV of the edge.", "Values are capped at 50 mₑ. A heavier mass is only rough, and the interpolation's noise can make it far too light.", "Coordinates of k are in the reciprocal axes of the conventional cell.", "The remaining notes are on the crystal's structure and ground state.", "The gap in r²SCAN+rVV10 is typically 20 to 30% too narrow, by our tests."], "structure": {"cell": {"a": 5.236, "c": 31.18}, "sites": [["Ca", "3a", 0, 0, 0], ["C", "6c", 0, 0, 0.2182], ["S", "6c", 0, 0, 0.2773], ["O", "18f", 0.0536, 0.4098, 0.3778], ["F", "18f", 0.0325, 0.254, 0.204]], "relaxed_in": "r²SCAN+rVV10", "starting_structure": "a calculated one from the Materials Cloud three-dimensional crystals database, as copied in the data set Massive Atomic Diversity"}, "values": {"electron_mass_mₑ": 0.91, "electron_masses_by_direction_mₑ": {"in the ab plane": 0.71, "along c": 2.1}, "electron_density_of_states_mass_mₑ": 0.98, "effective_density_of_conduction_states_at_300_K_per_cm3": 2.4e+19, "conduction_bottom_at": "Γ", "distance_to_the_next_conduction_band_eV": 0.37, "hole_mass_mₑ": 9.4, "hole_masses_by_direction_mₑ": {"in the ab plane": 6.2, "along c": "over 50"}, "hole_density_of_states_mass_mₑ": 18, "effective_density_of_valence_states_at_300_K_per_cm3": 1.9e+21, "valence_top_at": "zone-boundary point k = (0.5, 0, 0.5)", "distance_to_the_next_valence_band_eV": 0.01}, "ground_state": {"method": "r²SCAN+rVV10", "program": "dft", "energy_above_hull_meV_per_atom": 152, "magnetic_order": "none"}, "notes_on_the_results": {"notes": ["Holes, whose edge lies at the zone-boundary point k = (0.5, 0, 0.5): 6.25 mₑ in the ab plane and over 2700 along c, with a harmonic mean of 9.36. Their density-of-states mass, with all bands and valleys, is 18.1 mₑ. At the edge's own wavevector, the next band lies 0.09 eV lower. Among the states within 0.1 eV of the edge, that vertical distance falls to about 0.01 eV."]}, "run_times": {"this_property": ["r²SCAN+rVV10 single point with band energies, 5 runs (17 atoms, 49 k-points): from 6 s (bands at 46 k-points) to 15 s (bands at 320 k-points) on 16 vCPUs, summing to 50 s.", "BoltzTraP2, band interpolation and Boltzmann transport (17 atoms, 5 bands, 325 irreducible k-points): 5 s on 4 vCPUs (AMD EPYC).", "Together these used 14 vCPU-minutes."]}}